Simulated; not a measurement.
{"formula": "Y2IrInC", "space_group": "P4/mmm", "property": "relaxed structure and formation energy", "method": {"name": "r²SCAN", "program": "dft", "known_error": "On alloys and other crystals with few anions or none in our tests, it missed measured formation enthalpies by 0.05 eV per atom and volumes by 1.5% on average. Its competing phases and elements may have used any of our builds. Put on one zero, their energies agreed within 0.13 meV per atom in nine of ten, but about one magnetic run in fifty ended in another state."}, "notes": ["A learned potential took the relaxation's first steps, and DFT finished it. No distortion of lower symmetry was looked for, except any that an order of spins or orbitals brings, so the crystal may be unstable against one.", "The values with spin–orbit coupling rest on a further run, with no atom moved. All the others leave it out.", "The hull is built from a list of measured and predicted phases of these elements, in the same method. Most of those were relaxed by a learned potential and then loosely by DFT, which in a few left the potential's cell as it was.", "In our tests the cohesive energies of 22 transition metals missed by 0.4 eV per atom on average, and a compound carries its elements' errors in proportion.", "The states at the Fermi level are averaged over about 0.1 eV.", "Our list of phases has no other structure of this formula, so none was compared."], "structure": {"cell": {"a": 5.056, "c": 3.91}, "sites": [["Y", "2e", 0, 0.5, 0.5], ["Ir", "1a", 0, 0, 0], ["In", "1c", 0.5, 0.5, 0], ["C", "1b", 0, 0, 0.5]], "relaxed_in": "r²SCAN", "before_relaxation": {"source": "a calculated one from the Alexandria database", "space_group": "P4/mmm", "cell": {"a": 5.067, "c": 3.945}, "sites": [["Y", "2e", 0, 0.5, 0.5], ["Ir", "1a", 0, 0, 0], ["In", "1c", 0.5, 0.5, 0], ["C", "1b", 0, 0, 0.5]]}}, "values": {"formation_energy_eV_per_atom": -0.623, "energy_above_hull_meV_per_atom": 79, "cohesive_energy_eV_per_atom": 5.7, "band_gap_eV": 0.0, "states_at_fermi_level_per_eV_per_atom": 0.45, "unenhanced_sommerfeld_coefficient_mJ_per_K2_per_mol_of_atoms": 1.05, "density_g_per_cm3": 8.25, "volume_Å3_per_atom": 19.99, "magnetic_order": "none", "formation_energy_with_spin_orbit_eV_per_atom": -0.624, "band_gap_with_spin_orbit_eV": 0.0, "states_at_fermi_level_with_spin_orbit_per_eV_per_atom": 0.45, "dimensions_of_bonding": 3, "is_polar": false, "nearest_neighbours_Å": {"Ir–C": 1.95, "Y–C": 2.53, "Y–In": 3.2}, "neighbours": {"Y": "2 C at 2.53 Å (180° apart), 4 Ir at 3.20 Å, 4 In at 3.20 Å and 4 Y at 3.58 Å", "Ir": "2 C at 1.95 Å (180° apart), 8 Y at 3.20 Å and 4 In at 3.58 Å", "In": "8 Y at 3.20 Å and 4 Ir at 3.58 Å", "C": "2 Ir at 1.95 Å (180° apart) and 4 Y at 2.53 Å [CIr₂Y₄ octahedron]"}, "shortest_distances_of_other_pairs_Å": {"Ir–Ir": 3.91, "In–In": 3.91}, "lowest_mixture_of_other_formulas": [{"formula": "Y2Ir2In", "space_group": "Immm", "share_of_atoms": 0.375, "formation_energy_eV_per_atom": -0.849, "structure_is_from": "OQMD"}, {"formula": "Y4C7", "space_group": "P2_1/c", "share_of_atoms": 0.275, "formation_energy_eV_per_atom": -0.451, "structure_is_from": "the Materials Project"}, {"formula": "Y3Ir2In4", "space_group": "P-6", "share_of_atoms": 0.225, "formation_energy_eV_per_atom": -0.767, "structure_is_by_analogy": true}, {"formula": "Y3InC", "space_group": "Pm-3m", "share_of_atoms": 0.125, "formation_energy_eV_per_atom": -0.691, "structure_is_from": "the Materials Project"}], "energy_above_that_mixture_meV_per_atom": 79}, "notes_on_the_results": {"notes": ["The formation energy is relative to hcp Y (ferromagnetic in r²SCAN, unlike the real metal; the moments lower that metal by about 40 meV per Y atom), fcc Ir, tetragonal In and graphite.", "No lower state came from starting with parallel or opposed spins."]}, "run_times": {"relaxation_and_ground_state": ["The learned potential PET-MAD, first guess at the structure, which DFT may not use (5 atoms): 14 s on 4 vCPUs (Intel Xeon).", "r²SCAN single point, 12 runs: from 7 s (5 atoms, 300 k-points, light settings) to 38 s (10 atoms, 160 k-points, spin-polarised, light settings) on 4 vCPUs, summing to 2.6 min.", "r²SCAN relaxation, 2 runs (5 atoms): 17 s (882 k-points, 5 steps) and 22 s (360 k-points, 4 steps) on 4 vCPUs.", "r²SCAN single point with band energies (5 atoms, 432 k-points, bands at 213 k-points): 14 s on 4 vCPUs (AMD EPYC).", "r²SCAN single point with density of states (5 atoms, 250 k-points, 2,000-point k-mesh for the density of states): 12 s on 4 vCPUs (AMD EPYC).", "r²SCAN+SOC single point with density of states (5 atoms, 250 k-points, 2,000-point k-mesh for the density of states): 11 s on 16 vCPUs (Intel Xeon).", "Together these used 19 vCPU-minutes."]}}